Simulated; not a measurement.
{"formula": "Pt2PdSi", "space_group": "Cmcm", "property": "band gap", "method": {"name": "HSE06, without phonons or spin–orbit coupling", "program": "dft", "known_error": "In our tests HSE06 closed several narrow gaps, of up to 0.3 eV, and an optical one of 0.75 eV. A zero can also be false where the real crystal has a lower symmetry."}, "values": {"band_gap_eV": 0.0, "band_gap_with_spin_orbit_eV": null}, "structure": {"cell": {"a": 3.683, "b": 8.912, "c": 7.205}, "sites": [["Pt", "8f", 0, 0.1416, 0.0552], ["Pd", "4c", 0, 0.4402, 0.25], ["Si", "4c", 0, 0.7306, 0.25]], "relaxed_in": "r²SCAN", "starting_structure": "a calculated one from the Alexandria database"}, "ground_state": {"method": "r²SCAN", "program": "dft", "energy_above_hull_meV_per_atom": 29, "band_gap_eV": 0.0, "band_gap_with_spin_orbit_eV": 0.0, "magnetic_order": "none"}, "notes_on_the_results": {"notes": ["HSE06 with spin–orbit coupling wasn't run, since so plain a metal would have no gap with it either."]}, "run_times": {"this_property": ["HSE06 single point with band energies (8 atoms, 144 k-points, bands at 9 k-points): 27 s on 16 vCPUs (AMD EPYC)."]}}